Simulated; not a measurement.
{"formula": "Cs2OsO4", "space_group": "Cmcm", "property": "band gap", "method": {"name": "HSE06, without phonons or spin–orbit coupling", "program": "dft", "known_error": "In our one test on a magnet of a 4d or 5d metal HSE06's gap was about 2 eV wider than the measured one, and in 44 magnetic insulators of 3d metals it missed by 0.7 eV on average."}, "notes": ["Excitations within a partly filled d shell can absorb light far below this gap.", "Spin–orbit coupling, which is left out, may change this gap.", "An atomic sphere holds only a third to three quarters of a 4d or 5d ion's spin.", "Coordinates of k are in the reciprocal axes of the conventional cell.", "The remaining notes are on the crystal's structure and ground state.", "The magnetic orders were compared without spin–orbit coupling, which is strong on Os, and can change which is lowest.", "r²SCAN+rVV10 can choose the wrong magnetic order, or give one to a crystal that really has none."], "values": {"band_gap_eV": 2.54, "gap_type": "indirect", "valence_top_at": "zone-boundary point k = (0.5, 0.5, 0.5)", "conduction_bottom_at": "Γ", "least_direct_gap_eV": 2.64, "least_direct_gap_at": "zone-boundary point k = (0, 0, 0.5)", "band_gap_with_spin_orbit_eV": null, "sizes_of_the_largest_moments_within_atomic_spheres_μB": {"Os": 0.7, "O": 0.18}}, "structure": {"cell": {"a": 6.704, "b": 11.252, "c": 8.872}, "sites": [["Cs", "4a", 0, 0, 0], ["Cs", "4c", 0, 0.3093, 0.25], ["Os", "4c", 0, 0.6495, 0.25], ["O", "8f", 0, 0.2589, 0.586], ["O", "8g", 0.2119, 0.5507, 0.25]], "relaxed_in": "r²SCAN+rVV10", "starting_structure": "a calculated one, made by putting other elements into a structure from the Materials Project or the Crystallography Open Database and relaxing it with the learned potential PET-OMat"}, "ground_state": {"method": "r²SCAN+rVV10", "program": "dft", "energy_above_hull_meV_per_atom": 58, "band_gap_eV": 1.35, "band_gap_with_spin_orbit_eV": 1.27, "magnetic_order": "antiferromagnetic"}, "notes_on_the_results": {"notes": ["HSE06 with spin–orbit coupling isn't set up here for magnets. The change that the coupling makes in r²SCAN+rVV10 would leave a gap of 2.46 eV, but what it does to this partly filled shell there needn't hold in HSE06.", "The remaining notes are on the crystal's structure and ground state.", "Another structure of this formula, one from our own calculations in space group Pnma, lies 55 meV per atom below the crystal."]}, "run_times": {"this_property": ["HSE06 single point with band energies (14 atoms, 24 k-points, bands at 5 k-points, spin-polarised): 66 s on 16 vCPUs (Intel Xeon)."]}}